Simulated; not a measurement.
{"formula": "Mn4Si7", "space_group": "P-4c2", "property": "a calculation that gave no result", "of": {"calculation": "a core-hole calculation", "settings": {"element": "Si", "functional": "hse06"}}, "method": {"name": "a core-hole calculation in HSE06, for the crystal as relaxed in r²SCAN", "program": "dft"}, "notes": ["The remaining notes are on the crystal's structure and ground state.", "A real form can lie above another if it is made at high pressure or temperature. DFT can also misrank two forms, as r²SCAN puts rutile above anatase, and hcp Co above bcc.", "In an intermetallic compound, boride, carbide or silicide of a transition metal, the gap in r²SCAN can be too wide as well as too narrow.", "r²SCAN can choose the wrong magnetic order, or give one to a crystal that really has none."], "structure": {"cell": {"a": 5.463, "c": 17.193}, "sites": [["Mn", "2a", 0, 0, 0.25], ["Mn", "2c", 0, 0, 0], ["Mn", "4h", 0.5, 0.5, 0.1303], ["Mn", "4i", 0, 0.5, 0.0651], ["Mn", "4i", 0, 0.5, 0.3086], ["Si", "4e", 0.3339, 0.3339, 0.25], ["Si", "8j", 0.1593, 0.3219, 0.6827], ["Si", "8j", 0.1561, 0.1977, 0.3868], ["Si", "8j", 0.2282, 0.3462, 0.9604]], "relaxed_in": "r²SCAN", "starting_structure": "a measured one from the Crystallography Open Database"}, "ground_state": {"method": "r²SCAN", "program": "dft", "energy_above_hull_meV_per_atom": 18, "magnetic_order": "ferrimagnetic"}, "notes_on_the_results": {"notes": ["The supercell needed more memory than a run is given here.", "The remaining notes are on the crystal's structure and ground state.", "The crystal lies 18 meV per atom above another structure of this formula, one from our own calculations in space group C2/m."]}, "run_times": {"this_calculation": ["HSE06 single point (44 atoms, 16 k-points, spin-polarised): 2.4 min on 16 vCPUs (AMD EPYC).", "PBEsol+U DFPT permittivity and Born charges with their ground state (44 atoms, 64 k-points, further k-points of its own for the field's response, spin-polarised): 4.4 min on 16 vCPUs (AMD EPYC).", "pydefect, image-charge correction: 1 s on 4 vCPUs (AMD EPYC).", "HSE06 ΔSCF core-level binding energy from a ground state and a core-hole run, out of memory (176 atoms, 4 k-points, spin-polarised): 58 s on 16 vCPUs (AMD EPYC).", "Together these used 2.1 vCPU-hours."]}}